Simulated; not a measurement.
{"formula": "Na2PuO3", "space_group": "C2/c", "property": "altermagnetism and spin splitting", "method": {"name": "r²SCAN+U (U = 1 eV on Pu)", "program": "dft", "known_error": "Its classing of a given order agreed with a second analysis for all 137 antiferromagnets in our tests, so it is as sure as the calculated order and structure."}, "notes": ["The values leave out spin–orbit coupling.", "The remaining notes are on the crystal's structure and ground state.", "The moments on plutonium are the spins alone, without the orbital moment, which opposes the spin and is usually as large or larger. The real moments on plutonium, and their order, may be quite different, or they may vanish.", "With spin–orbit coupling a gap in r²SCAN+U is usually too narrow, so it needn't be nearer the real one than the gap without.", "r²SCAN+U can choose the wrong magnetic order, or give one to a crystal that really has none."], "caution": "The crystal's structure or ground state is in some doubt; see the notes after the results.", "values": {"is_altermagnet": false, "largest_spin_moment_within_a_sphere_μB": 3.57}, "structure": {"cell": {"a": 5.918, "b": 10.383, "c": 11.14, "beta": 100.51}, "sites": [["Na", "4c", 0.25, 0.25, 0], ["Na", "4e", 0, 0.5849, 0.25], ["Na", "8f", 0.2361, 0.422, 0.4991], ["Pu", "4e", 0, 0.2495, 0.25], ["Pu", "4e", 0, 0.9188, 0.25], ["O", "8f", 0.0996, 0.084, 0.1409], ["O", "8f", 0.1424, 0.403, 0.1389], ["O", "8f", 0.1444, 0.2337, 0.6418]], "relaxed_in": "r²SCAN+U (U = 1 eV on Pu)", "starting_structure": "a guess, made by putting other elements into another crystal's structure, and relaxing or resizing it with learned potentials"}, "ground_state": {"method": "r²SCAN+U", "program": "dft", "energy_above_hull_meV_per_atom": 0, "magnetic_order": "antiferromagnetic"}, "notes_on_the_results": {"notes": ["In the calculated order, spins are opposed in 1/3 of the Pu1–Pu2 pairs at 3.44 Å. An element's sites are numbered as they come in the structure. The real crystal's pattern can be another.", "It isn't an altermagnet, since a translation takes one spin's atoms to the other's, which makes the two spins' bands the same at every k-point. None of the orders that were searched is one.", "The remaining notes are on the crystal's structure and ground state.", "The ground state's band edges weren't searched for again with spin–orbit coupling, so its gap with that may be too wide."]}}